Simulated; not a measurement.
{"formula": "Al4Sb3As", "space_group": "P-43m", "property": "a dopant's or impurity's charge states, levels and formation energy", "of": {"defect": "Br on Sb's site"}, "series": ["Guests on Sb's site in Al4Sb3As (P-43m)", "Br on Sb's site in different crystals"], "results": {"r²SCAN+rVV10": {"method": {"name": "r²SCAN+rVV10 supercell at one k-point, searched from several starting structures in PBEsol, corrected for its size, and set against HSE06's band edges, with the energies of the states that are stable or nearly so from a larger supercell of 96 atoms at four k-points", "program": "VASP 6.6.1 for the supercells and the alignment of the band edges, and our DFT code for the host's permittivities, gap in HSE06 and competing phases, with our own scripts for the search, the relaxations and the size correction", "known_error": "As it's run here, against 16 measured levels of s and p elements on a site (12 in Si or Ge), this method was 0.09 eV off on average, or 7% of the gap (34% at worst), where guessing mid-gap is 31% off. That passed our mark. It gave no value for 2 more. The tests of the method as it's run here weren't blind: the calculation, and our rules for which values count, were refined after results on those cases had been seen, though nothing was fitted to them. Formation energies were checked only for 8 interstitial 3d metals in Si, and were 0.43 eV (16%) from measured ones on average, and mostly too low.", "formation_energies": "They are VASP's, all lowered by 0.03 eV, which is our DFT code's difference from it on single points at a charge of +2, each with its own elements. That is because VASP's PAW files here are lighter."}, "values": {"host_band_gap_in_HSE06_eV": 1.42, "stable_charges": [2, 0], "transition_levels": [{"charges": "+2/0", "above_valence_band_eV": 0.91, "below_conduction_band_eV": 0.52}], "formation_energy_with_fermi_level_at_valence_band_top_eV": {"+2": 0.62, "0": 2.43, "-1": 4.28}, "formation_energy_with_fermi_level_in_mid_gap_eV": 2.04, "growth_for_these_energies": {"favours_the_defect": "most", "chemical_potentials_from_elements_at_0_K_eV": {"Br": -1.66, "Sb": -0.48}, "in_equilibrium_with": ["the phases into which the crystal would decompose, in its place", "elemental Al", "solid AlSb from the Materials Project", "solid AlBr₃ (structure by analogy)"]}}, "bader_charges": {"method": "Bader's partition of r²SCAN+rVV10's density in our DFT code, on VASP's structures and spins, in units of e. They are usually much smaller than formal charges.", "by_the_cell's_charge": {"+2": {"guest": -0.87, "atom_that_it_replaces": -1.87, "nearest_neighbours": [{"element": "Al", "count": 4, "mean_charge": 1.89, "in_the_perfect_crystal": 1.91}]}, "0": {"atom_that_it_replaces": -1.87, "nearest_neighbours": [{"element": "Al", "count": 2, "mean_charge": 1.97, "in_the_perfect_crystal": 1.91}]}}}, "second_code": {"method": "Our DFT code repeated the stable states in r²SCAN+rVV10 as single points on VASP's structures and spins, with its own PAW files and its own energies of the elements. It then searched each for a lower electronic state, with the spin free and the atoms held. The structures, the band edges, any change in a larger supercell and any hydrogen-like estimate are taken from the first calculation, so those aren't checked.", "levels_above_valence_band": {"(+2/0)": {"VASP_eV": 0.91, "dft_eV": 0.94, "difference_as_percent_of_the_gap": 2.1}}, "formation_energy_from_the_elements_in_mid_gap": {"VASP_eV": 0.89, "dft_eV": 0.86, "difference_as_percent": -3.1}, "search_by_charge": {"+2": "It found no state more than 0.05 eV lower.", "0": "It found no state more than 0.05 eV lower."}}}, "HSE06": {"method": {"name": "HSE06 supercell at one k-point, with the atoms relaxed from where r²SCAN+rVV10 left them after a search in PBEsol, and corrected for its size, with r²SCAN+rVV10's changes of energy in a larger supercell of 96 atoms at four k-points", "program": "Our DFT code, after the semilocal runs in VASP 6.6.1, with our own scripts for the search, the relaxations and the size correction", "known_error": "As it's run here, against 18 measured levels of s and p elements on a site (13 in Si or Ge), this method was 0.08 eV off on average, or 9% of the gap (36% at worst), and mostly too high, where guessing mid-gap is 32% off. That passed our mark. The tests of the method as it's run here weren't blind: the calculation, and our rules for which values count, were refined after results on those cases had been seen, though nothing was fitted to them."}, "values": {"host_band_gap_eV": 1.42, "stable_charges": [2, 0], "transition_levels": [{"charges": "+2/0", "above_valence_band_eV": 0.9, "below_conduction_band_eV": 0.52}]}}, "DD-RSH-CAM": {"method": {"name": "DD-RSH-CAM supercell at one k-point, with the atoms relaxed from where r²SCAN+rVV10 left them after a search in PBEsol, and corrected for its size, with r²SCAN+rVV10's changes of energy in a larger supercell of 96 atoms at four k-points", "program": "Our DFT code, after the semilocal runs in VASP 6.6.1, with our own scripts for the search, the relaxations and the size correction", "known_error": "As it's run here, against 16 measured levels of s and p elements on a site (13 in Si or Ge), this method was 0.10 eV off on average, or 10% of the gap (42% at worst), and mostly too high, where guessing mid-gap is 31% off. That passed our mark. It gave no value for 2 more. The tests of the method as it's run here weren't blind: the calculation, and our rules for which values count, were refined after results on those cases had been seen, though nothing was fitted to them."}, "values": {"host_band_gap_eV": 1.47, "stable_charges": [2, 0], "transition_levels": [{"charges": "+2/0", "above_valence_band_eV": 0.91, "below_conduction_band_eV": 0.56}]}}}, "formation_energy_from_the_elements_in_mid_gap": {"about": "The guest comes from its element at 0 K, and any atom that it replaces returns to its own, so no compound limits their chemical potentials. The Fermi level is in the middle of HSE06's gap, and each method has its own lowest charge there. The elements have r²SCAN's structures and magnetic orders in each method, but for weak moments and moves worth under 0.05 eV, and any change that r²SCAN found in a larger supercell is added in each. Unless it's noted otherwise, the r²SCAN and rev-vdW-DF2 values are VASP's, shifted by our DFT code's difference from it on single points in r²SCAN. The HSE06 value comes from the same code and supercells as its levels, with no dispersion forces. The rev-vdW-DF2 value comes from single points in VASP on r²SCAN's structures and spins, at each charge within 0.5 eV of the lowest in r²SCAN. HSE06's and rev-vdW-DF2's formation energies haven't been checked against measurements.", "r²SCAN+rVV10": {"program": "VASP, shifted towards our DFT code", "charge": 2, "energy_eV": 0.86}, "HSE06": {"program": "our DFT code", "charge": 2, "energy_eV": 0.97, "by_charge_with_fermi_level_at_valence_band_top_eV": {"+2": -0.45, "0": 1.36}}, "rev-vdW-DF2": {"program": "VASP, shifted towards our DFT code", "charge": 2, "energy_eV": 0.69}, "agreement": {"on_the_sign": "they agree", "spread_eV": 0.28, "spread_as_percent_of_the_mean_size": 33}}, "explaining_quantities": {"about": "These are for the first supercell, and the charges that came out stable, except those whose energy is only an estimate. Each functional relaxes from the last one's structure, and stops once it's predicted to gain under 8 meV more (16 in r²SCAN, after its first step), so distances may be a few hundredths of an Å off its own minimum, or still the last one's. One k-point can split bonds that should be equal, by as much as 6% for a soft centre in a narrow gap, and so a splitting of that size doesn't show a real distortion. A guest's move off its site may be false too. Orbitals are Kohn–Sham ones at the supercell's one k-point, which misses the band edges, and count from that functional's own valence-band top with no correction for the cell's charge, so they aren't transition levels. The nearest atoms needn't all be bonded.", "host_band_edges_on_r²SCAN+rVV10's_structure_with_the_mean_potentials_aligned": {"r²SCAN+rVV10": {"valence_band_top_eV": 0.0, "conduction_band_bottom_eV": 1.13}, "HSE06": {"valence_band_top_eV": -0.26, "conduction_band_bottom_eV": 1.17}}, "host_static_permittivity_in_r²SCAN_principal_values": [11.3, 11.3, 11.3], "r²SCAN+rVV10": {"moments_and_shares": "within VASP's atomic spheres", "nearest_atoms_of_the_replaced_atom_Å": {"Al": [2.65, 2.65, 2.65, 2.65]}, "by_charge": {"+2": {"no_atom_moved_in_this_functional": true, "nearest_atoms_Å": {"Al": [2.8, 2.81, 2.82, 2.83]}, "guest_off_its_site_Å": 0.01, "largest_move_of_a_host_atom_Å": 0.18, "the_cell's_moment_μB": 0, "highest_filled_orbital": {"eV": -0.61, "percent_on_the_guest": 0}, "lowest_empty_orbital": {"eV": 1.28, "percent_on_the_guest": 10}}, "0": {"nearest_atoms_Å": {"Al": [2.49, 2.49, 3.14, 3.16]}, "guest_off_its_site_Å": 0.97, "the_cell's_moment_μB": 0, "highest_filled_orbital": {"eV": -0.17, "percent_on_the_guest": 11}, "lowest_empty_orbital": {"eV": 1.59, "percent_on_the_guest": 2}}}}, "HSE06": {"moments_and_shares": "Hirshfeld's and Voronoi's, in our DFT code", "nearest_atoms_of_the_replaced_atom_Å": {"Al": [2.65, 2.65, 2.65, 2.65]}, "by_charge": {"+2": {"nearest_atoms_Å": {"Al": [2.82, 2.83, 2.84, 2.84]}, "guest_off_its_site_Å": 0.01, "largest_move_of_a_host_atom_Å": 0.19, "the_cell's_moment_μB": 0, "highest_filled_orbital": {"percent_on_the_guest": 0}, "lowest_empty_orbital": {"eV": 1.63, "percent_on_the_guest": 7}}, "0": {"nearest_atoms_Å": {"Al": [2.49, 2.49, 3.16, 3.16]}, "guest_off_its_site_Å": 0.98, "the_cell's_moment_μB": 0, "highest_filled_orbital": {"eV": -0.2, "percent_on_the_guest": 6}, "lowest_empty_orbital": {"eV": 1.91, "percent_on_the_guest": 3}}}}, "DD-RSH-CAM": {"moments_and_shares": "Hirshfeld's and Voronoi's, in our DFT code", "nearest_atoms_of_the_replaced_atom_Å": {"Al": [2.65, 2.65, 2.65, 2.65]}, "by_charge": {"+2": {"no_atom_moved_in_this_functional": true, "nearest_atoms_Å": {"Al": [2.8, 2.81, 2.82, 2.83]}, "guest_off_its_site_Å": 0.01, "largest_move_of_a_host_atom_Å": 0.18, "the_cell's_moment_μB": 0, "highest_filled_orbital": {"eV": -0.65, "percent_on_the_guest": 0}, "lowest_empty_orbital": {"eV": 1.69, "percent_on_the_guest": 6}}, "0": {"nearest_atoms_Å": {"Al": [2.49, 2.49, 3.15, 3.16]}, "guest_off_its_site_Å": 0.98, "the_cell's_moment_μB": 0, "highest_filled_orbital": {"eV": -0.2, "percent_on_the_guest": 6}, "lowest_empty_orbital": {"eV": 1.96, "percent_on_the_guest": 3}}}}}, "structure": {"host": {"relaxed_in": "r²SCAN+rVV10", "relaxed_by": "our DFT code", "cell": {"a": 6.035}, "sites": [["Al", "4e", 0.2401, 0.2401, 0.2401], ["Sb", "3c", 0, 0.5, 0.5], ["As", "1a", 0, 0, 0]], "starting_structure": "an ordered model of a disordered alloy, made by putting other elements into a structure from the Materials Project or the Crystallography Open Database and relaxing it with the learned potential PET-OMat"}, "defect_in_r²SCAN+rVV10": {"supercell_vectors_Å": [[-6.035, -6.035, 6.035], [-6.035, 6.035, 6.035], [-6.035, 0.0, -12.07]], "the_16_nearest_atoms_from_the_guest_by_charge_Å": {"+2": [["Al", -1.52, 1.67, -1.66], ["Al", 1.53, 1.67, 1.67], ["Al", 1.54, -1.67, -1.67], ["Al", -1.54, -1.67, 1.69], ["Sb", -3.0, -3.0, -0.05], ["Sb", 3.0, -3.0, 0.05], ["Sb", -3.0, -0.04, -3.01], ["Sb", -3.01, 3.02, 0.04], ["Sb", 3.0, -0.03, 3.02], ["Sb", 3.01, 3.02, -0.03], ["As", -0.03, -3.01, -3.02], ["Sb", 3.01, 0.05, -3.03], ["As", 0.04, -3.01, 3.03], ["Sb", -3.0, 0.05, 3.03], ["As", 0.03, 3.02, -3.02], ["As", -0.03, 3.02, 3.03]], "0": [["Al", 1.57, -0.95, -1.69], ["Al", -1.55, -0.96, 1.71], ["Al", -0.94, 2.81, -1.04], ["Al", 0.96, 2.82, 1.05], ["As", -0.02, -2.17, -3.1], ["Sb", -3.08, -2.2, -0.01], ["As", 0.05, -2.17, 3.11], ["Sb", 3.11, -2.2, 0.02], ["Sb", -2.72, 1.11, -2.71], ["Sb", 2.75, 1.11, 2.72], ["Al", -1.44, -3.58, -1.58], ["Al", 1.47, -3.58, 1.59], ["Sb", -2.84, 1.01, 2.93], ["Sb", 2.87, 1.01, -2.91], ["Al", -1.47, -0.55, -4.4], ["Al", 1.5, -0.55, 4.41]]}}}, "notes": {"on all the methods": ["Charges from +2 to −2 were calculated, in a supercell of 48 atoms whose images lie 10.5 Å apart. There, at one mean-value k-point, away from Γ, VASP relaxed 55 defect structures with PBEsol, and then, with r²SCAN+rVV10, the best at each charge that the defect held. A relaxation stops, often at its first step in the second functional, once it is predicted to gain under 4 meV more in the first or 8 meV in the second (16 after its first step), and that gain is counted. One that runs out of steps may have up to 50 meV left. The size correction (after Kumagai and Oba) uses a static permittivity of 11.3. Of the structures in PBEsol, 32 began from random distortions, at charges of +2, +1, 0 and −1, and two of these came to no usable end. Where PBEsol left other forms near the best there, the lowest few were relaxed in r²SCAN+rVV10 too. Last, five in PBEsol began from the best structure of a nearby charge. That stage found no clearly lower state that is counted. Since the first supercell's size can decide between close structures, two more of them, at charges of +2 and 0, were relaxed in r²SCAN+rVV10 in a larger one too. No clearly lower state came of that.", "Only the nearest neighbours are listed, so longer bonds may be left out.", "Every value leaves out spin–orbit coupling, which in r²SCAN+rVV10 narrows the host's gap by 0.18 eV (16%).", "The host was relaxed with its symmetry kept. On a coarser k-mesh that both codes took, VASP's gap with the supercell's PAW files differs from our DFT code's in HSE06 by +0.018 eV (+1.3%), and in DD-RSH-CAM by +0.088 eV (+6.0%). The conduction-band bottom is set by our DFT code's gap, so depths below it from VASP's cells would change by as much against VASP's own.", "DD-RSH-CAM's share of exact exchange comes from the electronic permittivity in r²SCAN, and wasn't made self-consistent. Fitted to the screening in the random-phase approximation on r²SCAN's bands, its inverse range is 1.16 Å⁻¹.", "The search can still miss a lower structure. In 91 settled defects of a random sample, twelve further random starting structures at each charge that they held lowered the least energy at some Fermi level by over 0.1 eV in 11, in r²SCAN's first supercell. The median of those falls was 0.4 eV (17% of the gap), and the largest 1.9 eV. Counting unstable charges too, 27 of 424 states fell by over 0.1 eV. This record's values include no such further random structures.", "To scale any error here, 0.1 eV is 7% of this crystal's gap in HSE06. The tests and other runs of ours that the methods' notes cite mostly used earlier builds of the programs."], "on r²SCAN+rVV10": ["Aligned by the mean electrostatic potential, HSE06's valence-band top lies 0.26 eV below r²SCAN+rVV10's, and its conduction-band bottom 0.04 eV above r²SCAN+rVV10's, whose gap is 1.13 eV with the supercell's settings. Unless it is said below, a deep level stays put while those edges move, so its depth changes by that edge's shift.", "With r²SCAN+rVV10, VASP also relaxed the states that are stable or nearly so in a larger supercell, of 96 atoms whose images lie 14.8 Å apart, and corrected them likewise. That changed their energies by −0.06 eV at +2, −0.08 eV at +1, −0.08 eV at +1 with the electron trapped and −0.04 eV at 0. In that cell they and the perfect crystal were last relaxed with four k-points in place of one, which by itself changed their energies by up to 0.08 eV, except that a state with a trapped or a widely spread carrier kept one, and takes that change from a state without it. The results include those changes, while the structures and the relaxation that follows a capture are the first cell's. Any other charge takes the change of the nearest one that was repeated without a trapped carrier. Counting from the valence-band top, the first cell alone gave (+2/0) at 0.90 eV.", "The level (+2/0) takes more than one electron at once (negative U), and there the charge +1 lies 0.12 eV higher with its electron self-trapped (and its self-interaction taken out). No negative state was found to be stable in the gap (though the crossing (0/−1) lies only 0.43 eV inside the conduction band).", "At a charge of +2, it has 4 Al at 2.82 Å, where Sb had 4 Al at 2.65 Å. At a charge of 0, it has 2 Al at 2.49 Å, where Sb had 4 Al at 2.65 Å (of which 2 Al are now 3.15 Å away), and lies 1.0 Å off the site, and 2 Al atoms have moved 0.8 Å off their sites.", "These energies put the crystal 26 meV per atom above its competing phases of other formulas, which is within the functional's error, so it is taken as level with them, which narrows the chemical potentials' range or fixes them.", "The following capture's numbers are only for information, and aren't settled, since one of its two states is never stable. At a charge of +1 the defect can capture a hole from the valence-band top, which frees 1.03 eV. The atoms then move, by 4.8 amu^½ Å in mass-weighted distance, and give 0.37 eV to phonons, so the emission peaks at 0.66 eV. Of that relaxation, 0.05 eV is the correction for the cell's size, mostly for the ions' polarisation beyond it. The motion and its forces are only those within the cell. By the forces that set off that motion, the phonons' mean energy is 21 meV, and so the Huang–Rhys factor is 18. That makes the band 0.21 eV wide at half its height in the cold, and 0.33 eV at 300 K. The two states' parabolas cross 0.30 eV up, which is the classical barrier to capture without light. Any error in HSE06's gap passes into these energies. This capture is at the level (+2/+1), 1.03 eV above the valence-band top and 0.40 eV below the conduction-band bottom. That isn't among the levels above, since the state at a charge of +1 misses being stable by 0.12 eV where it comes nearest. In that state the electron traps itself. 31% of its orbital is on one Al, with 13% on one Br, 10% on one As and 6% on one Sb nearby. The Al's bond to As, of 2.47 Å, hardly changes, its 2 bonds to Sb, of 2.63 Å, lengthen by 0.04 Å, and its bond to Br, of 2.82 Å, lengthens by 0.27 Å. The Al moves 0.18 Å relative to those neighbours.", "With the Fermi level at the valence-band top, the formation energy is 1.65 eV at a charge of +1 and 6.46 eV at −2. By these runs those charges are never stable, and in a larger cell the defect may not keep −2.", "Br₂ is taken as no richer than at 1000 K and 1 bar, and all else is at 0 K.", "At a charge of −1, where it isn't stable, the last carriers may be the band's own, which only so small a cell holds near the defect.", "The chemical potentials rest on energies at 0 K in r²SCAN+rVV10, by our DFT code, of the elements, the host and any competing phases, each relaxed within its symmetry and searched for lower magnetic states in small cells. Those phases were picked from lists of known and predicted crystals by earlier calculations and learned potentials' estimates, so one may have been missed. Unmeasured cells that seem to be only the host with a little of the guest weren't counted."], "on HSE06": ["Our DFT code then relaxed the perfect cell and six of the defect's structures in HSE06, on the same lattice but without dispersion forces. The perfect cell's atoms moved by up to 0.01 Å, which gained 0.00 eV, and the defect's structures were given the same moves beforehand. The valence-band top and the gap of 1.42 eV are HSE06's by our DFT code for the crystal's own cell, whose atoms were relaxed likewise, but on a k-mesh and with its symmetry kept. That hardly changed the gap.", "At each structure's end our DFT code searched for a lower electronic state, with the net spin free. The atoms were held in that search, so it can miss a state that is lower only once they have moved. For the states that count it found none more than 0.03 eV lower.", "With r²SCAN+rVV10, VASP also relaxed the states that are stable or nearly so in a larger supercell, of 96 atoms whose images lie 14.8 Å apart, and corrected them likewise. That changed their energies by −0.06 eV at +2, −0.08 eV at +1 and −0.04 eV at 0. In that cell they and the perfect crystal were last relaxed with four k-points in place of one, which by itself changed their energies by up to 0.08 eV, except that a state with a trapped or a widely spread carrier kept one, and takes that change from a state without it. HSE06 wasn't run in that cell, and its energies at those charges are given the same changes. Any other charge takes the change of the nearest one that was repeated without a trapped carrier. Where its own electron is spread and not trapped, that state takes the change of the one without it.", "As the Fermi level rises through the gap, the defect's charge goes from +2 to 0. (+2/0) lies 0.90 eV above the valence-band top and 0.52 eV below the conduction-band bottom. It takes more than one electron at once (negative U), and there the charge +1 lies 0.21 eV higher. No negative state was found to be stable in the gap (though the crossing (0/−1) lies only 0.39 eV inside the conduction band).", "Counting from the valence-band top, the study from r²SCAN+rVV10's energies, in the same gap, has (+2/0) at 0.91 eV.", "At a charge of +2, it has 4 Al at 2.83 Å, where Sb had 4 Al at 2.65 Å. At a charge of 0, it has 2 Al at 2.49 Å, where Sb had 4 Al at 2.65 Å (of which 2 Al are now 3.16 Å away), and lies 1.0 Å off the site, and 2 Al atoms have moved 0.8 Å off their sites.", "The defect's own relaxation in HSE06 gained 0.01 eV at +2, 0.00 eV at +1, 0.00 eV at 0, 0.00 eV at −1 and 0.01 eV at −2.", "The following capture's numbers are only for information, and aren't settled, since one of its two states isn't counted as stable. At a charge of +1 the defect can capture an electron from the conduction-band bottom, which frees 0.73 eV. Its luminescence isn't settled, since in one parabola the forces would account for under half of the relaxation within the cell (as where a bond forms or breaks, or more rarely where one k-point sets the two states' unlike orientations apart in energy), so these numbers are only for information. The atoms then move, by 12.3 amu^½ Å in mass-weighted distance, and give 0.92 eV to phonons, which is more than that, so it gives off no light. By the forces that set off that motion, the phonons' mean energy is 5 meV, and so the Huang–Rhys factor is 192. The two states' parabolas cross 0.01 eV up, which is the classical barrier to capture without light. Any error in HSE06's gap passes into these energies. The two charges' structures weren't found in matching places and orientations, and copies that are alike in the crystal can differ in energy in this supercell at its one k-point. So the final state was relaxed again from its copy nearest the initial structure, and ended 0.07 eV higher. The relaxation above is to the state as first found, and is unsure by at least that difference, which is 7% of it. This capture is at the level (+1/0), 0.69 eV above the valence-band top and 0.73 eV below the conduction-band bottom. That isn't among the levels above, since the state at a charge of +1 misses being stable by 0.21 eV where it comes nearest. In that state, with one unpaired electron and 35% of the atoms' spin on one Al, it has 4 Al at 2.58 to 3.09 Å, where Sb had 4 Al at 2.65 Å, and lies 0.4 Å off the site."], "on DD-RSH-CAM": ["Our DFT code then relaxed the perfect cell and six of the defect's structures in DD-RSH-CAM, on the same lattice but without dispersion forces. The perfect cell's atoms hardly moved. The valence-band top and the gap of 1.47 eV are DD-RSH-CAM's by our DFT code for the crystal's own cell, whose atoms were relaxed likewise, but on a k-mesh and with its symmetry kept. That hardly changed the gap. DD-RSH-CAM's share of exact exchange falls from 100% at short range to 10% at long range, which is the inverse of the crystal's electronic permittivity, and is half way between at 0.4 Å.", "At each structure's end our DFT code searched for a lower electronic state, with the net spin free. The atoms were held in that search, so it can miss a state that is lower only once they have moved. For the states that count it found none more than 0.03 eV lower.", "With r²SCAN+rVV10, VASP also relaxed the states that are stable or nearly so in a larger supercell, of 96 atoms whose images lie 14.8 Å apart, and corrected them likewise. That changed their energies by −0.06 eV at +2, −0.08 eV at +1 and −0.04 eV at 0. In that cell they and the perfect crystal were last relaxed with four k-points in place of one, which by itself changed their energies by up to 0.08 eV, except that a state with a trapped or a widely spread carrier kept one, and takes that change from a state without it. DD-RSH-CAM wasn't run in that cell, and its energies at those charges are given the same changes. Any other charge takes the change of the nearest one that was repeated without a trapped carrier. Where its own electron is spread and not trapped, that state takes the change of the one without it.", "As the Fermi level rises through the gap, the defect's charge goes from +2 to 0. (+2/0) lies 0.91 eV above the valence-band top and 0.56 eV below the conduction-band bottom. It takes more than one electron at once (negative U), and there the charge +1 lies 0.21 eV higher. No negative state was found to be stable in the gap (though the crossing (0/−1) lies only 0.33 eV inside the conduction band).", "Counting from the valence-band top, the study from r²SCAN+rVV10's energies, in HSE06's gap of 1.4 eV, has (+2/0) at 0.91 eV. That puts (+2/0) 0.52 eV below HSE06's conduction-band bottom.", "At a charge of +2, it has 4 Al at 2.80 to 2.83 Å, where Sb had 4 Al at 2.65 Å. At a charge of 0, it has 2 Al at 2.49 Å, where Sb had 4 Al at 2.65 Å (of which 2 Al are now 3.15 Å away), and lies 1.0 Å off the site, and 2 Al atoms have moved 0.8 Å off their sites.", "The defect's own relaxation in DD-RSH-CAM gained 0.00 eV at +2, 0.00 eV at +1, 0.00 eV at 0, 0.00 eV at −1 and 0.01 eV at −2.", "The following capture's numbers are only for information, and aren't settled, since one of its two states isn't counted as stable. At a charge of +1 the defect can capture an electron from the conduction-band bottom, which frees 0.78 eV. Its luminescence isn't settled, since in one parabola the forces would account for under half of the relaxation within the cell (as where a bond forms or breaks, or more rarely where one k-point sets the two states' unlike orientations apart in energy), so these numbers are only for information. The atoms then move, by 12.4 amu^½ Å in mass-weighted distance, and give 0.88 eV to phonons, which is more than that, so it gives off no light. By the forces that set off that motion, the phonons' mean energy is 5 meV, and so the Huang–Rhys factor is 188. The two states' parabolas cross 0.00 eV up, which is the classical barrier to capture without light. Any error in DD-RSH-CAM's gap passes into these energies. The two charges' structures weren't found in matching places and orientations, and copies that are alike in the crystal can differ in energy in this supercell at its one k-point. So the final state was relaxed again from its copy nearest the initial structure, and ended 0.07 eV higher. The relaxation above is to the state as first found, and is unsure by at least that difference, which is 8% of it. This capture is at the level (+1/0), 0.70 eV above the valence-band top and 0.78 eV below the conduction-band bottom. That isn't among the levels above, since the state at a charge of +1 misses being stable by 0.21 eV where it comes nearest. In that state, with one unpaired electron and 33% of the atoms' spin on one Al, it has 4 Al at 2.58 to 3.09 Å, where Sb had 4 Al at 2.65 Å, and lies 0.4 Å off the site."]}, "run_times": ["HSE06 single point, with a search for lower states, in our DFT code, 2 runs (48 atoms): 65 to 87 s each on 8 vCPUs (AMD EPYC, Intel Xeon).", "HSE06 relaxation, with a search for lower states, in our DFT code (48 atoms): 15 s on one H200.", "HSE06 band edges of the host in our DFT code (8 atoms): 7 s on 16 vCPUs (AMD EPYC).", "HSE06 relaxation of the host's own cell in our DFT code (8 atoms): 12 s on 8 vCPUs (Intel Xeon).", "HSE06 band edges of the host in our DFT code (8 atoms): 7 s on 8 vCPUs (AMD EPYC).", "HSE06 relaxation, with a search for lower states, in our DFT code, 7 runs (48 atoms): 132 to 788 s each on 8 vCPUs (AMD EPYC, Intel Xeon).", "DD-RSH-CAM single point, with a search for lower states, in our DFT code, 2 runs (48 atoms): 124 to 128 s each on 8 vCPUs (AMD EPYC, Intel Xeon).", "DD-RSH-CAM relaxation, with a search for lower states, in our DFT code, 8 runs (48 atoms): 78 to 937 s each on 8 vCPUs (AMD EPYC, Intel Xeon).", "DD-RSH-CAM band edges of the host in our DFT code (8 atoms): 8 s on 16 vCPUs (AMD EPYC).", "DD-RSH-CAM relaxation of the host's own cell in our DFT code (8 atoms): 22 s on 8 vCPUs (Intel Xeon).", "DD-RSH-CAM band edges of the host in our DFT code (8 atoms): 44 s on 8 vCPUs (Intel Xeon).", "HSE06 single point of a reference in our DFT code, 2 runs (2 to 4 atoms): 9 to 18 s each on 8 vCPUs (AMD EPYC).", "r²SCAN+rVV10 single point, with a search for lower states, in our DFT code, 3 runs (48 atoms): 48 to 94 s each on 8 vCPUs (Intel Xeon).", "r²SCAN+rVV10 single point of a reference in our DFT code, 2 runs (2 to 4 atoms): 3 to 18 s each on 8 vCPUs (AMD EPYC, Intel Xeon)."]}